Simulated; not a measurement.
{"material": "Mg₂Y on 6H-SiC(0001)", "family": "contacts to silicon carbide", "design": {"semiconductor": "6H-SiC", "face": "(0001)", "contact": "Mg2Y"}, "name": "Mg₂Y on 6H-SiC(0001)", "semiconductor": "6H-SiC", "semiconductor_face": "(0001)", "contact": "Mg2Y", "contact_structure": "relaxed from COD 1538856", "contact_space_group": "P6_3/mmc", "spin": "none, so any magnetic order is left out", "terminating_element": null, "segregated_element": null, "method": "Periodic cells of alternating semiconductor and contact, each with two interfaces and its own orientation of the contact, which takes the strain. The learned potential PET-MAD chose each cell's endings and arrangement. Our DFT code then relaxed all but the semiconductor's middle in r²SCAN (PAW, 480 eV). A barrier joins r²SCAN's Fermi level to the bulk's HSE06 band edges through the electrostatic potential in that middle, with spin–orbit coupling in the valence edge. It is the named face's, and the interface energy is the mean of that face's and the opposite one's. The interface energy is against the bulk semiconductor and the strained contact, whose strain energy is the learned potential's, at the chemical potentials given, which are in the middle of any range that is left free, and against the pure element for any added atoms. That with no reservoir has each cell at the potentials that favour it least, of those that the two crystals allow. A relaxation has settled once its forces are under 0.12 eV/Å and the next step promises under 0.03 eV, or once they are under 0.35 eV/Å and two steps have gained under 0.03 eV.", "check_against_measurements": {"summary": "This method failed its comparison with measurements on such contacts. Against 8 published barriers of cleanly laid or reacted contacts on bare 6H-SiC, it was 0.39 eV off (root mean square), and 0.18 eV too high on average. Seven more, on oxygen-covered 3C-SiC, were 0.71 eV too low. Over all 15, the difference between two contacts was 0.51 eV off, which is worse than the 0.41 eV of predicting none, and had the right sign in only 12 of 23 pairs that differ by 0.2 eV or more. Most compounds, and interface energies, are unchecked. The calculated gaps are 0.11 to 0.14 eV under the measured ones in Hara's thesis (Kyoto University). So these values are this method's, and aren't known to be a real contact's.", "properties": {}}, "notes": ["with one cell, the barrier is that of the arrangement found, and another search could give a different one", "on this polar face the barrier is rough, as the potential's slope in the semiconductor's middle is followed in a straight line to the face", "every interface is clean and at 0 K; the search lets the outer 3 to 4 Å of each crystal mix, which for a reactive metal can take up most or all of the contact, as that may be only 11 Å thick", "the search is short and can miss the lowest arrangement, and the barriers have no image lowering or band bending", "the k-mesh is shifted to leave out the zone's centre, so states at a band's very edge aren't sampled; a negative barrier means that the Fermi level lies in the band, and its size is rough", "VASP supplied the band edges' small steps from the k-mesh to the true extrema, and the spin–orbit shift", "the search could add or remove outer atoms, so the element that meets the contact needn't be the one that usually ends this face"], "electron_barrier_eV": 1.93, "hole_barrier_eV": 0.98, "hse06_band_gap_eV": 2.91, "interface_energy_J_per_m2": 0.91, "interface_energy_with_no_reservoir_J_per_m2": 1.07, "values_are": "means over the cells", "cells_without_a_result": 0, "barrier_standard_error_eV": 0.27, "barrier_standard_error_is": "from the 0.27 eV by which such a contact's cells usually scatter", "chemical_potentials_against_the_elements_eV": {"Si": -0.36, "C": -0.36, "Mg": -0.09, "Y": -0.18}, "cells": [{"contact_face": "(0001)", "contact_strains_percent": [1.7, 1.7], "area_angstrom2": 32.8, "formula": "C36Mg9Si35Y6", "electron_barrier_eV": 1.93, "hole_barrier_eV": 0.98, "interface_energy_J_per_m2": 0.91, "rough_electron_barrier_at_the_opposite_face_eV": 1.41, "k_mesh": [6, 6, 1], "largest_force_eV_per_angstrom": 0.088, "relaxation_settled": true, "thickest_mixed_layer_angstrom": 0.0, "contact_atoms": 15, "contact_atoms_over_3.6_angstrom_from_the_semiconductors": 9, "structure_from_the_learned_potential": {"lattice_angstrom": [[6.153, 0.0, 0.0], [-3.077, 5.329, 0.0], [-3.053, -0.007, 34.552]], "species": ["Mg", "Mg", "Mg", "Y", "Mg", "Y", "C", "C", "C", "C", "Si", "Si", "Si", "Si", "C", "C", "C", "C", "Si", "Si", "Si", "Si", "C", "C", "C", "C", "Si", "Si", "Si", "Si", "C", "C", "C", "C", "Si", "Si", "Si", "Si", "C", "C", "C", "C", "Si", "Si", "Si", "Si", "C", "C", "C", "C", "Si", "Si", "Si", "Si", "C", "C", "C", "C", "Si", "Si", "Si", "Si", "C", "C", "C", "C", "Si", "Si", "Si", "Si", "C", "C", "C", "C", "Si", "Si", "Si", "Y", "Mg", "Y", "Mg", "Mg", "Mg", "Y", "Mg", "Y"], "cartesian_positions_angstrom": [[-0.047, 1.804, -14.881], [3.083, 1.804, -14.878], [-1.56, 4.418, -14.874], [1.526, 4.449, -12.53], [1.523, 0.905, -12.504], [-1.548, 2.67, -12.062], [4.614, 0.87, -10.446], [0.014, 3.56, -10.445], [3.06, 3.56, -10.443], [1.537, 0.887, -10.348], [3.044, 1.756, -9.778], [0.029, 1.757, -9.779], [-1.539, 4.477, -9.778], [1.538, 4.439, -9.732], [3.081, 1.78, -7.873], [-0.007, 1.779, -7.874], [-1.54, 4.433, -7.873], [1.537, 4.44, -7.852], [4.614, 2.663, -7.241], [3.07, 0.002, -7.239], [1.537, 2.658, -7.238], [0.004, 0.003, -7.238], [-0.0, 0.0, -5.344], [4.614, 2.664, -5.344], [3.074, 0.0, -5.345], [1.537, 2.663, -5.343], [1.537, 4.441, -4.722], [3.077, 1.776, -4.72], [-1.539, 4.44, -4.72], [-0.001, 1.776, -4.72], [1.538, 4.441, -2.831], [3.077, 1.776, -2.831], [-1.538, 4.441, -2.831], [0.0, 1.776, -2.831], [0.0, 3.553, -2.204], [1.538, 0.888, -2.204], [3.077, 3.553, -2.204], [4.615, 0.888, -2.204], [0.0, 3.553, -0.317], [1.538, 0.888, -0.317], [3.077, 3.553, -0.317], [4.615, 0.888, -0.317], [0.0, 0.0, 0.314], [4.615, 2.664, 0.314], [3.077, 0.0, 0.314], [1.538, 2.664, 0.314], [0.0, 0.0, 2.206], [4.615, 2.664, 2.206], [3.077, 0.0, 2.206], [1.538, 2.664, 2.206], [0.0, 3.553, 2.831], [1.538, 0.888, 2.831], [3.077, 3.553, 2.831], [4.615, 0.888, 2.831], [-0.0, 3.554, 4.717], [1.538, 0.889, 4.717], [3.077, 3.554, 4.717], [4.615, 0.889, 4.719], [1.538, 4.441, 5.35], [3.076, 1.777, 5.35], [-1.538, 4.442, 5.35], [0.0, 1.777, 5.351], [-1.538, 4.442, 7.229], [1.538, 4.442, 7.237], [0.0, 1.778, 7.237], [3.076, 1.777, 7.237], [1.538, 2.666, 7.846], [-1.538, 2.681, 7.891], [-3.064, 5.322, 7.891], [-0.012, 5.323, 7.892], [4.613, 2.638, 9.739], [6.127, 0.015, 9.739], [3.097, 0.016, 9.739], [1.536, 2.665, 9.794], [3.108, 1.758, 10.299], [-0.035, 1.758, 10.299], [1.536, 4.479, 10.3], [-1.544, 4.44, 11.208], [4.614, 0.885, 12.558], [1.539, 2.665, 12.84], [-1.538, 2.726, 14.926], [-0.052, 5.302, 14.929], [-3.024, 5.303, 14.93], [1.541, 2.669, 16.646], [4.618, 0.892, 17.316], [-1.535, 4.446, 17.977]]}, "structure_relaxed_in_r2scan": {"lattice_angstrom": [[6.153, 0.0, 0.0], [-3.077, 5.329, 0.0], [-3.062, -0.007, 34.591]], "species": ["Mg", "Mg", "Mg", "Y", "Mg", "Y", "C", "C", "C", "C", "Si", "Si", "Si", "Si", "C", "C", "C", "C", "Si", "Si", "Si", "Si", "C", "C", "C", "C", "Si", "Si", "Si", "Si", "C", "C", "C", "C", "Si", "Si", "Si", "Si", "C", "C", "C", "C", "Si", "Si", "Si", "Si", "C", "C", "C", "C", "Si", "Si", "Si", "Si", "C", "C", "C", "C", "Si", "Si", "Si", "Si", "C", "C", "C", "C", "Si", "Si", "Si", "Si", "C", "C", "C", "C", "Si", "Si", "Si", "Y", "Mg", "Y", "Mg", "Mg", "Mg", "Y", "Mg", "Y"], "cartesian_positions_angstrom": [[-0.038, 1.8, -14.877], [3.096, 1.801, -14.878], [-1.549, 4.413, -14.878], [1.536, 4.443, -12.522], [1.524, 0.897, -12.462], [-1.536, 2.664, -12.017], [4.613, 0.866, -10.45], [0.018, 3.566, -10.45], [3.054, 3.566, -10.452], [1.537, 0.89, -10.33], [3.04, 1.758, -9.771], [0.034, 1.757, -9.77], [-1.54, 4.483, -9.771], [1.536, 4.442, -9.725], [3.084, 1.783, -7.872], [-0.01, 1.782, -7.871], [-1.54, 4.432, -7.872], [1.537, 4.442, -7.857], [4.613, 2.666, -7.234], [3.071, 0.004, -7.239], [1.537, 2.66, -7.238], [0.003, 0.004, -7.238], [0.0, 0.001, -5.346], [4.614, 2.665, -5.341], [3.075, 0.001, -5.346], [1.538, 2.664, -5.346], [1.538, 4.441, -4.719], [3.077, 1.777, -4.717], [-1.539, 4.441, -4.717], [-0.001, 1.777, -4.717], [1.538, 4.441, -2.831], [3.077, 1.776, -2.831], [-1.538, 4.441, -2.831], [0.0, 1.776, -2.831], [0.0, 3.553, -2.204], [1.538, 0.888, -2.204], [3.077, 3.553, -2.204], [4.615, 0.888, -2.204], [0.0, 3.553, -0.317], [1.538, 0.888, -0.317], [3.077, 3.553, -0.317], [4.615, 0.888, -0.317], [0.0, 0.0, 0.314], [4.615, 2.664, 0.314], [3.077, 0.0, 0.314], [1.538, 2.664, 0.314], [0.0, 0.0, 2.206], [4.615, 2.664, 2.206], [3.077, 0.0, 2.206], [1.538, 2.664, 2.206], [0.0, 3.553, 2.831], [1.538, 0.888, 2.831], [3.077, 3.553, 2.831], [4.615, 0.888, 2.831], [-0.0, 3.553, 4.715], [1.538, 0.889, 4.715], [3.076, 3.553, 4.715], [4.614, 0.888, 4.722], [1.538, 4.439, 5.35], [3.074, 1.778, 5.349], [-1.539, 4.441, 5.346], [0.002, 1.778, 5.35], [-1.539, 4.442, 7.225], [1.538, 4.438, 7.239], [0.002, 1.778, 7.239], [3.072, 1.779, 7.238], [1.537, 2.665, 7.855], [-1.539, 2.676, 7.879], [-3.069, 5.324, 7.881], [-0.01, 5.324, 7.879], [4.614, 2.633, 9.737], [6.122, 0.018, 9.74], [3.103, 0.017, 9.737], [1.536, 2.666, 9.812], [3.104, 1.761, 10.327], [-0.03, 1.762, 10.334], [1.536, 4.475, 10.334], [-1.538, 4.441, 11.197], [4.619, 0.888, 12.505], [1.542, 2.663, 12.763], [-1.524, 2.712, 14.867], [-0.031, 5.295, 14.867], [-3.023, 5.301, 14.864], [1.545, 2.664, 16.615], [4.627, 0.884, 17.319], [-1.538, 4.444, 18.007]]}}], "notes_on_the_results": {"notes": ["the search could add or remove atoms at the chemical potentials given, as if from a reservoir, and the interface energy includes what that gained; had the two crystals been their only source, with pure elements left over, the same cells would give 1.07 J/m², or less if those elements reacted in turn"]}, "run_times": ["structure search with the learned potential PET-MAD (86 atoms): 530 s on 16 vCPUs (AMD EPYC).", "r²SCAN relaxation in our DFT code (86 atoms): 189 s on 16 vCPUs (Intel Xeon).", "r²SCAN single point in our DFT code (86 atoms): 184 s on 16 vCPUs (Intel Xeon)."]}